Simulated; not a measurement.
{"formula": "ZrPd4Sn", "space_group": "Cmmm", "property": "electric field gradients and quadrupole couplings", "method": {"name": "r²SCAN", "program": "our DFT code", "known_error": "In our tests on 74 crystals, 83 quadrupole couplings of various elements lay typically 10% from the measured ones, and within 25% four times in five, though small ones can be far off."}, "notes": ["The gradients are for atoms at rest. Vzz is the tensor's principal value of largest size. A coupling is the size of eQVzz/h, for the isotope's tabulated quadrupole moment Q (Stone, IAEA, INDC(NDS)-0833, 2021). A site's number counts its element's sites in the structure's order.", "Spin–orbit coupling is left out, which can move the gradients at and beside Sn. In our tests it moved some heavy elements' by next to nothing, and Bi's in Bi₂Se₃ by over half."], "caution": "Some of these results are doubtful; see the notes after them.", "values": {"sites": {"Zr": {"Vzz_1e21_V_per_m2": 1.05, "asymmetry": 0.01, "isotope": "91Zr", "quadrupole_coupling_size_MHz": 4.49, "highest_NQR_line_MHz": 1.35}, "Pd1": {"Vzz_1e21_V_per_m2": 5.75, "asymmetry": 0.26, "Vzz_axis": "along a", "isotope": "105Pd", "quadrupole_coupling_size_MHz": 91.7, "highest_NQR_line_MHz": 27.2}, "Pd2": {"Vzz_1e21_V_per_m2": 4.91, "asymmetry": 0.14, "Vzz_axis": "along c", "isotope": "105Pd", "quadrupole_coupling_size_MHz": 78.4, "highest_NQR_line_MHz": 23.4}, "Sn": {"Vzz_1e21_V_per_m2": 4.0, "asymmetry": 0.35}}}, "structure": {"cell": {"a": 4.8, "b": 8.737, "c": 4.798}, "sites": [["Zr", "2a", 0, 0, 0], ["Pd", "4i", 0, 0.337, 0], ["Pd", "4j", 0, 0.1638, 0.5], ["Sn", "2c", 0.5, 0, 0.5]], "relaxed_in": "r²SCAN", "starting_structure": "a calculated one from the Alexandria database"}, "ground_state": {"method": "r²SCAN", "program": "our DFT code", "energy_above_hull_meV_per_atom": 60, "magnetic_order": "none"}, "notes_on_the_results": {"notes": ["By Löwdin's projections, Pd1's d orbitals hold 9.36 electrons, and dxy + dx²−y² − (dxz + dyz)/2 − dz² is +0.01, with z along the axis of Vzz; Pd2's d orbitals hold 9.35 electrons, and dxy + dx²−y² − (dxz + dyz)/2 − dz² is +0.03, with z along the axis of Vzz. These counts move charge from anions to cations, so they compare only between sites with like neighbours, and to about 0.03 electron. A positive imbalance makes Vzz more positive, but uneven p orbitals, which aren't counted, often outweigh it.", "The gradient at Pd1 and Pd2 is what is left of large parts that cancel. In our repeats of gradients over 0.3 × 10²¹ V/m² that passed our other checks, our DFT code's and VASP's sizes differed by over a quarter at 3 of 36 sites of Pd and 12 of 55 of Pt.", "At Zr and Sn, a coarser mesh of k-points may change the gradient by up to a quarter, or by 0.04 × 10²¹ V/m² where it is small.", "The remaining notes are on the crystal's structure and ground state.", "The crystal's relaxation began in space group C2/m with 6 atoms in the primitive cell, and ended within 0.03 Å of the higher symmetry of space group Cmmm."]}, "run_times": {"this_property": ["Our DFT code, r²SCAN single point with electric field gradients, 2 runs (6 atoms): 16 s (1,890 k-points) and 22 s (3,888 k-points) on 16 vCPUs (AMD EPYC).", "Our DFT code, r²SCAN single point (6 atoms, 900 k-points): 35 s on 4 vCPUs (AMD EPYC).", "Together these used 12 vCPU-minutes."]}}